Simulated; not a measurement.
{"series": "Capture at the (-1/-2) level of Cd_Ga in wurtzite GaN, alone and with a neighbouring defect", "what_changes": "the neighbour", "about": "These values are gathered from the members' own records, and the series may have further members that aren't given here. A pair of members is compared in the methods that have both. The methods disagree on it if two put it in opposite orders, each by more than any stated margin, and it's otherwise too close to tell if one is within that margin. Signs are counted likewise. A percentage is null where the mean size is within the margin. Agreement between methods doesn't show that they're right.", "quantities": [{"quantity": "the level above the valence band, in eV", "methods_and_checks": ["DFT, in supercells of 120 to 224 sites, with the screened hybrid HSE06, r²SCAN with 1/ε∞ of exact exchange (DD-r²SCAN), the middle-range hybrid HISS and plain r²SCAN. Each has its own band edges and its own curves, along the line between the two charges' minima. A small v is a vacancy. HSE06's levels passed their lab check, missing 55 measured ones, mostly in Si, Ge and GaN, by 0.13 eV on average (10% of the gap), while HISS's and r²SCAN's failed it. HSE06's differences within a host missed by 0.14 eV, nearly their own mean size, its only three in oxides were about 0.4 eV too shallow, and no gate oxide or silicon nitride was checked."], "members": [{"member": "Cd_Ga–v_Ga", "note": "Its own record has further notes.", "HSE06": 1.72, "DD-r²SCAN": 2.0, "HISS": 2.15}, {"member": "Cd_Ga–Li_Ga", "note": "-1 is never the stable charge. Its own record has further notes.", "HISS": 1.4, "r²SCAN": 0.63}, {"member": "Be_Ga–Cd_Ga", "note": "Its own record has further notes.", "HSE06": 1.18, "DD-r²SCAN": 1.45, "HISS": 1.53}, {"member": "Cd_Ga–F_i", "note": "Its own record has further notes.", "HSE06": 1.2, "DD-r²SCAN": 1.47, "HISS": 1.59}, {"member": "Cd_Ga–Mg_Ga", "note": "Its own record has further notes.", "DD-r²SCAN": 1.41, "HISS": 1.49}, {"member": "Ca_Ga–Cd_Ga", "note": "Its own record has further notes.", "HSE06": 1.33, "DD-r²SCAN": 1.63, "HISS": 1.72, "r²SCAN": 0.93}, {"member": "Cd_Ga–Mn_Ga", "note": "Its own record has further notes.", "HSE06": 2.38, "DD-r²SCAN": 2.53, "HISS": 2.47, "r²SCAN": 2.16}, {"member": "Cd_Ga–Zn_Ga", "note": "Its own record has further notes.", "HSE06": 1.26, "DD-r²SCAN": 1.53, "HISS": 1.58}, {"member": "Cd_Ga–Cd_Ga", "note": "Its own record has further notes.", "HSE06": 1.32, "DD-r²SCAN": 1.59, "HISS": 1.64}]}, {"quantity": "the mean of the two charges' relaxation energies, in eV", "methods_and_checks": ["DFT, in supercells of 120 to 224 sites, with the screened hybrid HSE06, r²SCAN with 1/ε∞ of exact exchange (DD-r²SCAN), the middle-range hybrid HISS and plain r²SCAN. Each has its own band edges and its own curves, along the line between the two charges' minima. A small v is a vacancy. These missed their lab check: 20 in HSE06, mostly in GaN, were too large by 0.17 eV on average (53% of their mean), as an offset and not a factor, though changes within a host were good to 28%."], "members": [{"member": "Cd_Ga–v_Ga", "note": "Its own record has further notes.", "DD-r²SCAN": 0.59, "HISS": 0.71, "r²SCAN": 0.35}, {"member": "Cd_Ga–Li_Ga", "note": "-1 is never the stable charge. Its own record has further notes. HSE06's and DD-r²SCAN's rest on an extended curve.", "HSE06": 0.64, "DD-r²SCAN": 0.71}, {"member": "Be_Ga–Cd_Ga", "note": "Its own record has further notes.", "HISS": 0.67}, {"member": "Cd_Ga–F_i", "note": "Its own record has further notes.", "HSE06": 0.75, "HISS": 0.96, "r²SCAN": 0.46}, {"member": "Cd_Ga–Mg_Ga", "note": "Its own record has further notes.", "DD-r²SCAN": 0.51}, {"member": "Ca_Ga–Cd_Ga", "note": "Its own record has further notes.", "HSE06": 0.53, "DD-r²SCAN": 0.57}, {"member": "Cd_Ga–Mn_Ga", "note": "Its own record has further notes.", "HSE06": 0.69, "DD-r²SCAN": 0.68, "HISS": 0.75, "r²SCAN": 0.59}, {"member": "Cd_Ga–Zn_Ga", "note": "Its own record has further notes.", "HSE06": 0.41, "HISS": 0.56}, {"member": "Cd_Ga–Cd_Ga", "note": "Its own record has further notes.", "DD-r²SCAN": 0.43}]}, {"quantity": "the classical barrier to capturing an electron, in eV, where the level is in the gap and the curves give one under 2.5", "methods_and_checks": ["DFT, in supercells of 120 to 224 sites, with the screened hybrid HSE06, r²SCAN with 1/ε∞ of exact exchange (DD-r²SCAN), the middle-range hybrid HISS and plain r²SCAN. Each has its own band edges and its own curves, along the line between the two charges' minima. A small v is a vacancy. These missed their lab check: half of 16 in HSE06 were 0.12 to 2.3 eV where the measured activation energy is under 0.09, so a high one doesn't show that the real capture is slow."], "members": [{"member": "Cd_Ga–v_Ga", "note": "Its own record has further notes. HSE06's is 0.4 to 0.8, by where the extension begins. DD-r²SCAN's and HISS's rest on an extended curve. In HSE06 the range of the electron's barrier includes an extension from a point at which two orbitals seem to mix, which tends to be too high. In r²SCAN the carrier moves to other atoms on the way to the conduction band, and the curves follow it."}, {"member": "Cd_Ga–Li_Ga", "note": "-1 is never the stable charge. Its own record has further notes. HSE06's, DD-r²SCAN's, HISS's and r²SCAN's rest on an extended curve."}, {"member": "Be_Ga–Cd_Ga", "note": "Its own record has further notes."}, {"member": "Cd_Ga–F_i", "note": "Its own record has further notes."}, {"member": "Cd_Ga–Mg_Ga", "note": "Its own record has further notes."}, {"member": "Ca_Ga–Cd_Ga", "note": "Its own record has further notes."}, {"member": "Cd_Ga–Mn_Ga", "note": "Its own record has further notes.", "HSE06": 0.0, "DD-r²SCAN": 0.06, "r²SCAN": 0.07}, {"member": "Cd_Ga–Zn_Ga", "note": "Its own record has further notes."}, {"member": "Cd_Ga–Cd_Ga", "note": "Its own record has further notes."}]}, {"quantity": "the classical barrier to capturing a hole, in eV, where the level is in the gap and the curves give one under 2.5", "methods_and_checks": ["DFT, in supercells of 120 to 224 sites, with the screened hybrid HSE06, r²SCAN with 1/ε∞ of exact exchange (DD-r²SCAN), the middle-range hybrid HISS and plain r²SCAN. Each has its own band edges and its own curves, along the line between the two charges' minima. A small v is a vacancy. These missed their lab check: half of 16 in HSE06 were 0.12 to 2.3 eV where the measured activation energy is under 0.09, so a high one doesn't show that the real capture is slow."], "members": [{"member": "Cd_Ga–v_Ga", "note": "Its own record has further notes. HSE06's is 1.1 to 1.7, by where the extension begins. DD-r²SCAN's, HISS's and r²SCAN's rest on an extended curve."}, {"member": "Cd_Ga–Li_Ga", "note": "-1 is never the stable charge. Its own record has further notes. HSE06's and HISS's rest on an extended curve. In r²SCAN the carrier moves to other atoms on the way to the valence band, and the curves follow it."}, {"member": "Be_Ga–Cd_Ga", "note": "Its own record has further notes. HSE06's, DD-r²SCAN's and r²SCAN's rest on an extended curve."}, {"member": "Cd_Ga–F_i", "note": "Its own record has further notes. HSE06's is 0.1 to 0.5, by where the extension begins. HISS's rests on an extended curve. In HSE06 the range of the hole's barrier includes an extension from a point at which two orbitals seem to mix, which tends to be too high."}, {"member": "Cd_Ga–Mg_Ga", "note": "Its own record has further notes. HSE06's, DD-r²SCAN's, HISS's and r²SCAN's rest on an extended curve."}, {"member": "Ca_Ga–Cd_Ga", "note": "Its own record has further notes. HSE06's, DD-r²SCAN's, HISS's and r²SCAN's rest on an extended curve."}, {"member": "Cd_Ga–Mn_Ga", "note": "Its own record has further notes. HSE06's, HISS's and r²SCAN's rest on an extended curve."}, {"member": "Cd_Ga–Zn_Ga", "note": "Its own record has further notes. HSE06's, DD-r²SCAN's, HISS's and r²SCAN's rest on an extended curve."}, {"member": "Cd_Ga–Cd_Ga", "note": "Its own record has further notes. HSE06's, DD-r²SCAN's and HISS's rest on an extended curve."}]}]}